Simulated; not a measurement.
{"formula": "Ca4Au3Sb", "space_group": "I4/mmm", "property": "relaxed structure and formation energy", "method": {"name": "r²SCAN", "program": "dft", "known_error": "On alloys and other crystals with few anions or none in our tests, it missed measured formation enthalpies by 0.05 eV per atom and volumes by 1.5% on average. Its competing phases and elements may have used any of our builds. Put on one zero, their energies agreed within 0.13 meV per atom in nine of ten, but about one magnetic run in fifty ended in another state."}, "notes": ["A learned potential took the relaxation's first steps, and DFT finished it. No distortion of lower symmetry was looked for, except any that an order of spins or orbitals brings, so the crystal may be unstable against one.", "The values with spin–orbit coupling rest on a further run, with no atom moved. All the others leave it out.", "The hull is built from a list of measured and predicted phases of these elements, in the same method. Most of those were relaxed by a learned potential and then loosely by DFT, which in a few left the potential's cell as it was.", "In our tests the cohesive energies of 22 transition metals missed by 0.4 eV per atom on average, and a compound carries its elements' errors in proportion.", "The states at the Fermi level are averaged over about 0.1 eV.", "A label such as Au1 counts that element's sites, in the structure's order.", "The formation energy is relative to fcc Ca, fcc Au and rhombohedral Sb.", "Our list of phases has no other structure of this formula, so none was compared."], "values": {"formation_energy_eV_per_atom": -0.904, "energy_above_hull_meV_per_atom": 60, "cohesive_energy_eV_per_atom": 3.55, "band_gap_eV": 0.0, "states_at_fermi_level_per_eV_per_atom": 0.44, "unenhanced_sommerfeld_coefficient_mJ_per_K2_per_mol_of_atoms": 1.05, "density_g_per_cm3": 7.31, "volume_Å3_per_atom": 24.78, "magnetic_order": "none", "formation_energy_with_spin_orbit_eV_per_atom": -0.901, "band_gap_with_spin_orbit_eV": 0.0, "states_at_fermi_level_with_spin_orbit_per_eV_per_atom": 0.37, "dimensions_of_bonding": 3, "is_polar": false, "nearest_neighbours_Å": {"Ca–Au": 3.11, "Ca–Sb": 3.21}, "neighbours": {"Ca": "6 Au (2 at 3.11, 2 at 3.19 and 2 at 3.21 Å), 2 Sb at 3.21 Å and 6 Ca (1 at 3.51, 4 at 3.70 and 1 at 3.72 Å)", "Au1": "8 Ca at 3.21 Å and 2 Au at 3.55 Å", "Au2": "8 Ca (4 at 3.11 and 4 at 3.19 Å) and 1 Au at 3.55 Å", "Sb": "8 Ca at 3.21 Å"}, "shortest_distances_of_other_pairs_Å": {"Au–Sb": 3.69}, "lowest_mixture_of_other_formulas": [{"formula": "CaAu", "space_group": "P2_1/m", "share_of_atoms": 0.389, "formation_energy_eV_per_atom": -0.853, "structure_is_by_analogy": true}, {"formula": "Ca5AuSb3", "space_group": "Cmc2_1", "share_of_atoms": 0.375, "formation_energy_eV_per_atom": -1.172, "structure_is_from": "our own calculations"}, {"formula": "Ca7Au10", "space_group": "Cmce", "share_of_atoms": 0.236, "formation_energy_eV_per_atom": -0.817, "structure_is_by_analogy": true}], "energy_above_that_mixture_meV_per_atom": 60}, "structure": {"cell": {"a": 5.234, "c": 14.472}, "sites": [["Ca", "8g", 0, 0.5, 0.1286], ["Au", "2a", 0, 0, 0], ["Au", "4e", 0, 0, 0.2451], ["Sb", "2b", 0, 0, 0.5]], "relaxed_in": "r²SCAN", "before_relaxation": {"source": "a calculated one from the Alexandria database", "space_group": "I4/mmm", "cell": {"a": 5.26, "c": 14.621}, "sites": [["Ca", "8g", 0, 0.5, 0.1281], ["Au", "2a", 0, 0, 0], ["Au", "4e", 0, 0, 0.2463], ["Sb", "2b", 0, 0, 0.5]]}}, "notes_on_the_results": {"notes": ["The relaxed crystal is itself among the listed phases, one from Alexandria.", "No lower state came from starting with parallel spins."]}, "run_times": {"relaxation_and_ground_state": ["The learned potential PET-MAD, first guess at the structure, which DFT may not use (8 atoms): 14 s on 4 vCPUs (Intel Xeon).", "r²SCAN single point, 5 runs (8 atoms): from 8 s (200 k-points, light settings) to 21 s (512 k-points) on 4 vCPUs (AMD EPYC), summing to 75 s.", "r²SCAN relaxation (8 atoms, 200 k-points, 5 steps): 17 s on 4 vCPUs (AMD EPYC).", "r²SCAN relaxation (8 atoms, 512 k-points, 4 steps): 13 s on 16 vCPUs (AMD EPYC).", "r²SCAN single point with band energies (8 atoms, 243 k-points, bands at 111 k-points): 17 s on 4 vCPUs (AMD EPYC).", "r²SCAN single point with density of states (8 atoms, 147 k-points, 1,176-point k-mesh for the density of states): 18 s on 4 vCPUs (AMD EPYC).", "r²SCAN+SOC single point with density of states (8 atoms, 147 k-points, 1,176-point k-mesh for the density of states): 26 s on 16 vCPUs (AMD EPYC).", "Together these used 20 vCPU-minutes."]}}